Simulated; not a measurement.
{"formula": "NaVTeO5", "space_group": "P2_1/c", "property": "elastic stiffness", "method": {"name": "r²SCAN, from the stresses under strains of about 1% with the atoms relaxed, at 0 K", "program": "dft", "known_error": "In our tests of r²SCAN on semiconductors and insulators without moments, the bulk modulus was typically 6% from the measured one (167 crystals), and the shear modulus 4%, mostly too high (57)."}, "notes": ["The constants are the independent ones, in Voigt's notation, with x along a and y in the plane of a and b.", "The first three moduli are a polycrystal's, as Hill's means of Reuss's and Voigt's bounds, and they give the sound speeds and the Debye temperature. The hydrostatic bulk modulus is a single crystal's, in the limit of zero pressure. The minimum conductivity is Cahill's estimate of what vibrations alone would carry in the same solid fully disordered, at high temperature, and isn't the crystal's.", "An elastically stable crystal can still have unstable vibrations.", "The values leave out spin–orbit coupling.", "The remaining notes are on the crystal's structure and ground state.", "In a chromate or an alkali metal's vanadate, the gap in r²SCAN can be too wide, as four were by 15 to 23% in our tests."], "values": {"bulk_modulus_GPa": 39.0, "shear_modulus_GPa": 24.6, "young_modulus_GPa": 60.9, "poisson_ratio": 0.24, "elastically_stable": true, "elastic_constants_GPa": {"C11": 69.4, "C12": 23.1, "C13": 43.5, "C22": 45.0, "C23": 18.4, "C33": 104, "C44": 22.3, "C55": 37.0, "C66": 27.8, "C15": 11.7, "C25": 4.1, "C35": 15.8, "C46": 4.3}, "density_g_per_cm3": 4.22, "hydrostatic_bulk_modulus_GPa": 34.8, "bulk_modulus_bounds_GPa": [34.8, 43.2], "shear_modulus_bounds_GPa": [22.8, 26.3], "universal_anisotropy_index": 1.0, "bulk_over_shear_modulus": 1.59, "young_moduli_along_x_y_z_GPa": [44.9, 37.1, 74.5], "linear_compressibilities_along_x_y_z_per_TPa": [6.73, 17.4, 4.63], "longitudinal_sound_speed_km_per_s": 4.12, "transverse_sound_speed_km_per_s": 2.41, "mean_sound_speed_km_per_s": 2.68, "debye_temperature_K": 332, "minimum_lattice_thermal_conductivity_W_per_m_K": 0.86}, "structure": {"cell": {"a": 5.823, "b": 11.458, "c": 6.817, "beta": 103.19}, "sites": [["Na", "4e", 0.1758, 0.2143, 0.1804], ["V", "4e", 0.3289, 0.6228, 0.5878], ["Te", "4e", 0.2409, 0.5617, 0.0956], ["O", "4e", 0.124, 0.0913, 0.5198], ["O", "4e", 0.1405, 0.71, 0.6661], ["O", "4e", 0.1653, 0.5561, 0.3561], ["O", "4e", 0.4362, 0.5154, 0.7735], ["O", "4e", 0.4527, 0.2004, 0.9579]], "relaxed_in": "r²SCAN", "starting_structure": "a measured one from the Crystallography Open Database"}, "ground_state": {"method": "r²SCAN", "program": "dft", "energy_above_hull_meV_per_atom": 0, "magnetic_order": "none"}, "run_times": {"this_property": ["r²SCAN relaxation in a fixed cell for the elastic constants, 9 runs (32 atoms, 48 k-points): from 19 s (4 steps) to 63 s (7 steps) on 16 vCPUs, summing to 6.3 min."]}}